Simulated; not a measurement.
{"formula": "SrHfSi3O9", "space_group": "P-6c2", "property": "point defect", "of": {"defect": "P on Si's site"}, "method": {"name": "HSE06 supercell at one k-point, with the atoms held where r²SCAN left them after a search in PBEsol, and corrected for its size", "program": "VASP 6.6.1, with our DFT code for the band gap and the permittivities, and pydefect 0.10.1 for the correction"}, "notes": ["Charges from +1 to −1 were calculated, in a supercell of 84 atoms whose images lie 10.0 Å apart. There, at one mean-value k-point, away from Γ, VASP relaxed twelve defect structures with PBEsol, and then, with r²SCAN, the best at each charge that the defect held. A relaxation stops, often at its first step in the second functional, once it is predicted to gain under 4 meV more in the first or 8 meV in the second, and that gain is counted. One that runs out of steps may have up to 50 meV left. The size correction (after Kumagai and Oba) uses a static permittivity of 8.3.", "VASP then ran HSE06 on four of the defect's structures and on the perfect cell, with the atoms held. Those are the states that were stable in r²SCAN or might become so, and the hybrid hasn't tested any other charge. The valence-band top is the perfect cell's highest level, moved by r²SCAN's step from its k-point to the true top, and the gap of 6.5 eV is HSE06's by our DFT code. These values leave out spin–orbit coupling, which hardly changes the ground state's gap.", "Only the nearest neighbours are listed, so longer bonds may be left out.", "The remaining notes are on the crystal's structure and ground state.", "The gap in r²SCAN is typically 20 to 30% too narrow, by our tests."], "caution": "Some of these results are doubtful; see the notes after them.", "structure": {"cell": {"a": 6.622, "c": 10.036}, "sites": [["Sr", "2a", 0, 0, 0], ["Hf", "2c", "1/3", "2/3", 0], ["Si", "6k", 0.4333, 0.052, 0.25], ["O", "6k", 0.419, 0.2912, 0.25], ["O", "12l", 0.0877, 0.394, 0.1157]], "relaxed_in": "r²SCAN", "starting_structure": "a guess, made by putting other elements into another crystal's structure, and relaxing or resizing it with learned potentials"}, "values": {"host_band_gap_eV": 6.54, "stable_charges": [1, -1], "transition_levels": [{"charges": "+1/-1", "above_valence_band_eV": 5.13, "below_conduction_band_eV": 1.42}]}, "ground_state": {"method": "r²SCAN", "program": "our DFT code", "energy_above_hull_meV_per_atom": 2, "magnetic_order": "none"}, "notes_on_the_results": {"notes": ["As the Fermi level rises through the gap, the defect's charge goes from +1 to −1. (+1/−1) lies 5.13 eV above the valence-band top and 1.42 eV below the conduction-band bottom. It takes more than one electron at once (negative U), and there the charge 0 lies 1.32 eV higher by a hydrogen-like estimate.", "Counting from the valence-band top, the study from r²SCAN's energies, in the same gap, has (+1/−1) at 5.04 eV.", "At a charge of +1, it has 4 O at 1.52 to 1.56 Å, where Si had 4 O at 1.62 Å. At a charge of −1, it has 3 O at 1.58 Å, where Si had 4 O at 1.62 Å (of which 1 O is now 3.77 Å away), and lies 1.2 Å off the site, and one O atom has moved 1.1 Å away from the defect's site.", "HSE06 often makes so wide a gap too narrow, by a few tenths of an eV or, in the widest, by over 2 eV, so levels may lie further from one edge or both than is given, and one just inside the true gap may be missed."], "on_the_method": {"known_error": "Twenty donors' levels were 0.13 eV from measured ones on average, but the eight deeper than 0.1 eV were 0.3 off and the worst 1.2."}}, "run_times": {"this_property": ["Our DFT code, r²SCAN single point (28 atoms, 48 k-points): 16 s on 4 vCPUs (Intel Xeon).", "Our DFT code, HSE06 single point with band energies (28 atoms, 18 k-points, bands at 1 k-point): 89 s on 16 vCPUs (Intel Xeon).", "Our DFT code, r²SCAN single point with band energies (28 atoms, 75 k-points, bands at 4 k-points): 23 s on 4 vCPUs (Intel Xeon).", "Our DFT code, r²SCAN DFPT Γ-point phonons, permittivity and Born charges with their ground state (28 atoms, 48 k-points, further k-points of its own for the field's response): 80 s on 16 vCPUs (AMD EPYC).", "pydefect, finite-size charge corrections, 18 runs: 2 to 4 s each on 4 vCPUs, summing to 47 s.", "Its runs, timed or not, include those on the perfect crystal, and the semilocal search for the defect's structures."]}}